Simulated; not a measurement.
{"formula": "Li4FeCr3O8", "space_group": "C2/m", "property": "orbital make-up of the electronic states", "method": {"name": "r²SCAN+U (U = 2.5 eV on Fe and 1 eV on Cr), with Löwdin's projections of the states", "program": "our DFT code", "known_error": "In our tests on eleven compounds of Cr to Ni, VASP's U, which acts on other orbitals than our DFT code's, gave the d states 1 to 9 points more of the valence edge, in one made the lowest empty state another band's, and moved the d states' centre up by up to 0.4 eV and the anion's p down by up to 0.6 in the five where those were compared, while another choice of orbitals often changes a share by 10 to 60% of itself."}, "notes": ["Our DFT code projects the states on free atoms' orbitals, made orthogonal by Löwdin's method, and our own script averages over energy, so counts and shares are approximate.", "A shell's centre is the mean energy of the middle 80% of its filled states, over all its element's atoms, and its marks are the means around their 10% and 90% points. Its count includes its share of the bonds, so a formally empty shell has one too.", "What a shell has below the lowest energy that is counted, as in the 2s bands of N, O and F, is left out, so its count can be short.", "Energies are from the valence-band top, and states are counted down to −12 eV. A shell may have gaps between its marks, so its centre is a mean and needn't be a level. Weight in a distant band can pull a mark far out, and the centre too.", "The U lowers the filled states of the shell that it acts on and raises the empty ones, so these figures depend on its size.", "The shares of the highest filled and the lowest empty state are means over any states that are degenerate with them. Those within 0.3 eV can differ, since a flatter band nearby can outweigh that state.", "The rest of the states lies in shells that aren't named, such as most elements' outer s, or in no orbital, as between the atoms. Most metals' empty p shells aren't projected on, so their neighbours' counts and shares take in part of that weight.", "The remaining notes are on the crystal's structure and ground state.", "In our tests on oxides, the gap in r²SCAN with a U missed measured ones by 0.5 eV on average, and was about as often too wide as too narrow.", "r²SCAN+U can choose the wrong magnetic order, or give one to a crystal that really has none."], "caution": "The crystal's structure or ground state is in some doubt; see the notes after the results.", "values": {"filled_shells": {"Fe 3d": {"electrons_per_atom": 5.7, "centre_eV": -6.16, "lower_mark_eV": -7.2, "upper_mark_eV": -2.2}, "Cr 3d": {"electrons_per_atom": 4.1, "centre_eV": -2.28, "lower_mark_eV": -5.4, "upper_mark_eV": -0.2}, "O 2p": {"electrons_per_atom": 5.1, "centre_eV": -3.47, "lower_mark_eV": -5.5, "upper_mark_eV": -1.3}}, "shares_within_0.3_eV_of_the_valence_band_top_percent": {"Cr 3d": 61, "O 2p": 34, "Fe 3d": 1, "the rest": 4}, "shares_within_0.3_eV_of_the_conduction_band_bottom_percent": {"Fe 3d": 88, "O 2p": 7, "Cr 3d": 4, "the rest": 1}, "shares_of_the_highest_filled_state_percent": {"Cr 3d": 61, "O 2p": 36, "the rest": 3}, "shares_of_the_lowest_empty_state_percent": {"Fe 3d": 87, "O 2p": 8, "Cr 3d": 4, "the rest": 1}}, "structure": {"cell": {"a": 10.169, "b": 5.833, "c": 5.048, "beta": 109.33}, "sites": [["Li", "4e", 0.25, 0.25, 0], ["Li", "4i", 0.2503, 0, 0.5032], ["Fe", "2a", 0, 0, 0], ["Cr", "2b", 0, 0.5, 0], ["Cr", "4h", 0, 0.252, 0.5], ["O", "4i", 0.1134, 0, 0.7359], ["O", "4i", 0.3865, 0, 0.2558], ["O", "8j", 0.114, 0.2537, 0.2447]], "relaxed_in": "r²SCAN+U (U = 2.5 eV on Fe and 1 eV on Cr)", "starting_structure": "a calculated one from the Materials Project"}, "ground_state": {"method": "r²SCAN+U", "program": "our DFT code", "energy_above_hull_meV_per_atom": 7, "magnetic_order": "antiferromagnetic"}, "notes_on_the_results": {"notes": ["The remaining notes are on the crystal's structure and ground state.", "A non-collinear magnetic order, of which none was calculated, is likely to be lower.", "In its magnetic order, a distortion shifts atoms by up to 0.02 Å, which is averaged out in the structure that is given."]}, "run_times": {"this_property": ["Our DFT code, r²SCAN+U single point with density of states (32 atoms, 90 k-points, 720-point k-mesh for the density of states, spin-polarised): 20 min on 16 vCPUs (Intel Xeon)."]}}